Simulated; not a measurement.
{"formula": "EuYbHg2Bi4", "space_group": "I4mm", "property": "relaxed structure and formation energy", "method": {"name": "r²SCAN+rVV10", "program": "dft", "known_error": "On compounds with a large volume per atom in our tests, it missed measured formation enthalpies by 0.06 eV per atom and volumes by 1.7% on average. Its competing phases and elements may have used any of our builds. Put on one zero, their energies agreed within 0.13 meV per atom in nine of ten, but about one magnetic run in fifty ended in another state."}, "notes": ["A learned potential took the relaxation's first steps, and DFT finished it. No distortion of lower symmetry was looked for, except any that an order of spins or orbitals brings, so the crystal may be unstable against one.", "The hull is built from a list of measured and predicted phases of these elements, in the same method. Most of those were relaxed by a learned potential and then loosely by DFT, which in a few left the potential's cell as it was.", "Without spin–orbit coupling, which lowers free atoms of Tl, Pb, Bi and Po, the cohesive energy is too high.", "The states at the Fermi level are averaged over about 0.1 eV.", "A label such as Bi1 counts that element's sites, in the structure's order.", "Our list of phases has no other structure of this formula, so none was compared.", "r²SCAN can make the volume of a compound of divalent Eu 5% too small. r²SCAN binds trivalent Yb too weakly, by about 0.6 eV for each Yb atom beyond its usual error, and divalent YbCl₂ by 0.4, in our tests against measurement."], "caution": "Some of these results are doubtful; see the notes after them.", "values": {"formation_energy_eV_per_atom": -0.515, "energy_above_hull_meV_per_atom": 16, "cohesive_energy_eV_per_atom": 2.55, "band_gap_eV": 0.0, "states_at_fermi_level_per_eV_per_atom": 0.45, "unenhanced_sommerfeld_coefficient_mJ_per_K2_per_mol_of_atoms": 1.07, "density_g_per_cm3": 11.64, "volume_Å3_per_atom": 27.85, "magnetic_order": "antiferromagnetic", "kind_of_order_is_decided_in_this_method": true, "net_moment_μB_per_formula_unit": 0.0, "formation_energy_with_spin_orbit_eV_per_atom": -0.523, "band_gap_with_spin_orbit_eV": 0.0, "states_at_fermi_level_with_spin_orbit_per_eV_per_atom": 0.54, "dimensions_of_bonding": 3, "is_polar": true, "nearest_neighbours_Å": {"Hg–Bi": 3.16, "Yb–Hg": 3.37, "Bi–Bi": 3.38, "Eu–Bi": 3.4}, "neighbours": {"Eu": "8 Bi (4 at 3.40 and 4 at 3.46 Å) and 4 Hg at 3.44 Å [cuboctahedron]", "Yb": "4 Hg at 3.37 Å and 8 Bi (4 at 3.38 and 4 at 3.39 Å) [cuboctahedron]", "Hg": "4 Bi (2 at 3.16 and 2 at 3.20 Å), 2 Yb at 3.37 Å, 4 Hg at 3.38 Å and 2 Eu at 3.44 Å", "Bi1": "4 Hg at 3.20 Å and 4 Eu at 3.40 Å", "Bi2": "4 Hg at 3.16 Å, 4 Yb at 3.39 Å and 4 Bi at 3.61 Å [cuboctahedron]", "Bi3": "6 Bi (4 at 3.38 and 2 at 3.61 Å), 2 Yb at 3.38 Å and 2 Eu at 3.46 Å"}, "lowest_mixture_of_other_formulas": [{"formula": "EuBi2", "space_group": "Cmcm", "share_of_atoms": 0.375, "formation_energy_eV_per_atom": -0.763, "structure_is_from": "the Materials Project"}, {"formula": "YbBi2", "space_group": "Cmcm", "share_of_atoms": 0.375, "formation_energy_eV_per_atom": -0.653, "structure_is_from": "the Materials Project"}, {"formula": "Hg", "share_of_atoms": 0.25}], "energy_above_that_mixture_meV_per_atom": 16}, "structure": {"cell": {"a": 4.781, "c": 19.501}, "sites": [["Eu", "2a", 0, 0, 0], ["Yb", "2a", 0, 0, 0.2508], ["Hg", "4b", 0, 0.5, 0.3729], ["Bi", "2a", 0, 0, 0.4819], ["Bi", "2a", 0, 0, 0.7665], ["Bi", "4b", 0, 0.5, 0.128]], "relaxed_in": "r²SCAN+rVV10", "before_relaxation": {"source": "a calculated one from the Open Quantum Materials Database", "space_group": "I4mm", "cell": {"a": 4.845, "c": 19.305}, "sites": [["Eu", "2a", 0, 0, 0], ["Yb", "2a", 0, 0, 0.254], ["Hg", "4b", 0, 0.5, 0.3758], ["Bi", "2a", 0, 0, 0.4891], ["Bi", "2a", 0, 0, 0.7647], ["Bi", "4b", 0, 0.5, 0.1282]]}}, "notes_on_the_results": {"notes": ["The values with spin–orbit coupling rest on a further run, with no atom moved and the spins started along c. All the others leave it out. The coupling's change in the states at the Fermi level is only rough, above all near a band's edge, since its tetrahedra aren't corrected for the bands' curvature.", "The formation energy is relative to distorted bcc Eu (antiferromagnetic in r²SCAN+rVV10), fcc Yb, solid Hg and rhombohedral Bi.", "It has no gap, as the valence and conduction bands overlap, by at least 0.30 eV. r²SCAN puts europium's and ytterbium's filled 4f states too high, which often closes a gap. In that functional the crystal's electrons nearly fill whole bands, so the real one may well be a semiconductor.", "r²SCAN+rVV10 can choose the wrong magnetic order in a metal."]}, "run_times": {"relaxation_and_ground_state": ["The learned potential PET-OMat, first guess at the structure, which DFT may not use (8 atoms): 13 s on 4 vCPUs (AMD EPYC).", "r²SCAN+rVV10 single point, 3 runs (8 atoms, spin-polarised): from 22 s (144 k-points, light settings) to 38 s (200 k-points, light settings) on 4 vCPUs (Intel Xeon), summing to 86 s.", "r²SCAN+rVV10 single point, 6 runs (spin-polarised): from 25 s (8 atoms, 512 k-points) to 1.7 min (16 atoms, 288 k-points) on 16 vCPUs (Intel Xeon), summing to 4.9 min.", "r²SCAN+rVV10 relaxation, 2 runs (spin-polarised): 16 s (8 atoms, 243 k-points, 5 steps) and 2.7 min (16 atoms, 288 k-points, 4 steps) on 16 vCPUs.", "r²SCAN+rVV10 single point with band energies (16 atoms, 288 k-points, bands at 178 k-points, spin-polarised): 3.6 min on 16 vCPUs (Intel Xeon).", "r²SCAN+rVV10 single point with density of states (16 atoms, 36 k-points, 288-point k-mesh for the density of states, spin-polarised): 77 s on 16 vCPUs (Intel Xeon).", "r²SCAN+rVV10+SOC single point with density of states (16 atoms, 36 k-points, 288-point k-mesh for the density of states): 2.9 min on 16 vCPUs (Intel Xeon).", "Together these used 4.3 vCPU-hours."]}}